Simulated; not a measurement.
{"formula": "Ta3SiS6", "space_group": "P6_3/mcm", "property": "relaxed structure and formation energy", "method": {"name": "r²SCAN", "program": "dft", "known_error": "On compounds other than oxides and halides in our tests, it missed measured formation enthalpies by 0.06 eV per atom and volumes by 1.6% on average. Its competing phases and elements may have used any of our builds. Put on one zero, their energies agreed within 0.13 meV per atom in nine of ten, but about one magnetic run in fifty ended in another state."}, "notes": ["A learned potential took the relaxation's first steps, and DFT finished it. No distortion of lower symmetry was looked for, except any that an order of spins or orbitals brings, so the crystal may be unstable against one.", "The values with spin–orbit coupling rest on a further run, with no atom moved. All the others leave it out.", "The hull is built from a list of measured and predicted phases of these elements, in the same method. Most of those were relaxed by a learned potential and then loosely by DFT, which in a few left the potential's cell as it was.", "In our tests the cohesive energies of 22 transition metals missed by 0.4 eV per atom on average, and a compound carries its elements' errors in proportion.", "The states at the Fermi level are averaged over about 0.1 eV.", "A label such as Ta1 counts that element's sites, in the structure's order.", "The formation energy is relative to bcc Ta, diamond Si and orthorhombic S₈.", "Our list of phases has no other structure of this formula, so none was compared."], "values": {"formation_energy_eV_per_atom": -1.025, "energy_above_hull_meV_per_atom": 84, "cohesive_energy_eV_per_atom": 5.65, "band_gap_eV": 0.0, "states_at_fermi_level_per_eV_per_atom": 0.25, "unenhanced_sommerfeld_coefficient_mJ_per_K2_per_mol_of_atoms": 0.59, "density_g_per_cm3": 6.77, "volume_Å3_per_atom": 18.71, "magnetic_order": "none", "formation_energy_with_spin_orbit_eV_per_atom": -1.019, "band_gap_with_spin_orbit_eV": 0.0, "states_at_fermi_level_with_spin_orbit_per_eV_per_atom": 0.24, "dimensions_of_bonding": 3, "is_polar": false, "nearest_neighbours_Å": {"Ta–S": 2.47, "Si–S": 2.55}, "neighbours": {"Ta1": "6 S at 2.47 Å, 2 Si at 3.27 Å and 6 Ta at 3.32 Å [TaS₆ trigonal prism]", "Ta2": "6 S at 2.48 Å and 6 Ta at 3.32 Å [TaS₆ trigonal prism]", "Si": "6 S at 2.55 Å [SiS₆ octahedron, angles 81 to 99°]", "S": "3 Ta (1 at 2.47 and 2 at 2.48 Å) and 1 Si at 2.55 Å"}, "lowest_mixture_of_other_formulas": [{"formula": "Ta3S5", "space_group": "P1", "share_of_atoms": 0.8, "formation_energy_eV_per_atom": -1.243, "structure_is_by_analogy": true}, {"formula": "SiS2", "space_group": "P2_1/c", "share_of_atoms": 0.15, "formation_energy_eV_per_atom": -0.761, "structure_is_by_analogy": true}, {"formula": "Si", "share_of_atoms": 0.05}], "energy_above_that_mixture_meV_per_atom": 84}, "structure": {"cell": {"a": 5.747, "c": 13.08}, "sites": [["Ta", "2a", 0, 0, 0.25], ["Ta", "4c", "1/3", "2/3", 0.25], ["Si", "2b", 0, 0, 0], ["S", "12k", 0.3322, 0, 0.1297]], "relaxed_in": "r²SCAN", "before_relaxation": {"source": "a guess, made by putting other elements into another crystal's structure, and relaxing or resizing it with learned potentials", "space_group": "P6_3/mcm", "cell": {"a": 5.731, "c": 12.959}, "sites": [["Ta", "2a", 0, 0, 0.25], ["Ta", "4c", "1/3", "2/3", 0.25], ["Si", "2b", 0, 0, 0], ["S", "12k", 0.3313, 0, 0.1278]]}}, "notes_on_the_results": {"notes": ["Through its 6 S, Ta1 shares faces with 2 Si, and edges with 6 Ta. Through its 6 S, Ta2 shares edges with 6 Ta, and corners with 6 Si. Through its 6 S, Si shares faces with 2 Ta, and corners with 12 Ta.", "The SiS₂ in the mixture lies 2 meV per atom below a measured form, which is in space group Ibam (COD 1010272).", "The relaxed crystal is itself among the listed phases, one built by analogy with a form of SnTa₃S₆.", "No lower state came from starting with parallel spins.", "Its electrons could fill whole bands, but these overlap the next by at least 1.41 eV."]}, "run_times": {"relaxation_and_ground_state": ["The learned potential PET-MAD, first guess at the structure, which DFT may not use (20 atoms): 12 s on 4 vCPUs (AMD EPYC).", "r²SCAN single point, 4 runs (20 atoms): from 10 s (108 k-points, light settings) to 19 s (108 k-points, spin-polarised, light settings) on 4 vCPUs (AMD EPYC), summing to 65 s.", "r²SCAN single point (20 atoms, 324 k-points): 9 s on 16 vCPUs (AMD EPYC).", "r²SCAN relaxation (20 atoms, 147 k-points, 7 steps): 12 s on 16 vCPUs (AMD EPYC).", "r²SCAN single point with band energies (20 atoms, 147 k-points, bands at 71 k-points): 13 s on 16 vCPUs (AMD EPYC).", "r²SCAN single point with density of states (20 atoms, 75 k-points, 600-point k-mesh for the density of states): 11 s on 16 vCPUs (AMD EPYC).", "r²SCAN+SOC single point with density of states (20 atoms, 75 k-points, 600-point k-mesh for the density of states): 28 s on 16 vCPUs (AMD EPYC).", "Together these used 25 vCPU-minutes."]}}